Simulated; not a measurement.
{"formula": "Na2Ca3Br6Cl2", "space_group": "R-3m", "property": "relaxed structure and formation energy", "method": {"name": "r²SCAN+rVV10", "program": "dft"}, "notes": ["A learned potential took the relaxation's first steps, and DFT finished it. No distortion of lower symmetry was looked for, except any that an order of spins or orbitals brings, so the crystal may be unstable against one.", "The hull is built from a list of measured and predicted phases of these elements, in the same method. Most of those were relaxed by a learned potential and then loosely by DFT, which in a few left the potential's cell as it was.", "The formation energy is relative to bcc Na, fcc Ca, solid Br₂ and Cl₂ molecules.", "Our list of phases has no other structure of this formula, so none was compared.", "The gap of a halide in r²SCAN+rVV10 is typically 25 to 35% too narrow, by our tests."], "values": {"formation_energy_eV_per_atom": -2.237, "energy_above_hull_meV_per_atom": 26, "cohesive_energy_eV_per_atom": 3.81, "band_gap_eV": 5.29, "gap_is_direct": false, "least_direct_gap_eV": 5.43, "density_g_per_cm3": 2.89, "volume_Å3_per_atom": 31.65, "magnetic_order": "none", "dimensions_of_bonding": 3, "is_polar": false, "nearest_neighbours_Å": {"Ca–Cl": 2.74, "Ca–Br": 2.88, "Na–Br": 2.99}, "neighbours": {"Na": "6 Br (3 at 2.99 and 3 at 3.04 Å) [NaBr₆ trigonal prism]", "Ca": "2 Cl at 2.74 Å and 4 Br at 2.88 Å [CaCl₂Br₄ octahedron, angles 86 to 94°]", "Br": "2 Ca at 2.88 Å and 2 Na at 2.99 and 3.04 Å", "Cl": "3 Ca at 2.74 Å"}, "lowest_mixture_of_other_formulas": [{"formula": "CaBr2", "space_group": "R-3m", "share_of_atoms": 0.462, "formation_energy_eV_per_atom": -2.298, "structure_is_from": "Alexandria"}, {"formula": "NaBr", "space_group": "Fm-3m", "share_of_atoms": 0.308, "formation_energy_eV_per_atom": -1.8, "structure_is_from": "the Materials Project"}, {"formula": "CaCl2", "space_group": "Pbca", "share_of_atoms": 0.231, "formation_energy_eV_per_atom": -2.808, "structure_is_by_analogy": true}], "energy_above_that_mixture_meV_per_atom": 26}, "structure": {"cell": {"a": 8.171, "c": 21.35}, "sites": [["Na", "6c", 0, 0, 0.3386], ["Ca", "9d", 0.5, 0, 0.5], ["Br", "18h", 0.1629, 0.8371, 0.2454], ["Cl", "6c", 0, 0, 0.1014]], "relaxed_in": "r²SCAN+rVV10", "before_relaxation": {"source": "a calculated one, made by putting other elements into a structure from the Materials Project or the Crystallography Open Database and relaxing it with the learned potential PET-OMat", "space_group": "R-3m", "cell": {"a": 8.344, "c": 21.837}, "sites": [["Na", "6c", 0, 0, 0.3394], ["Ca", "9d", 0.5, 0, 0.5], ["Br", "18h", 0.1604, 0.8396, 0.245], ["Cl", "6c", 0, 0, 0.1045]]}}, "notes_on_the_results": {"notes": ["Through its 6 Br, Na shares edges with 3 Na and 3 Ca, and corners with 6 Ca. Through its 4 Br and 2 Cl, Ca shares edges with 2 Na and 4 Ca, and corners with 4 Na.", "The CaBr₂ in the mixture lies 7 meV per atom below a measured form, which is in space group Pnnm (COD 4031227).", "The CaCl₂ in the mixture lies 10 meV per atom below a measured form, which is in space group Pnnm (COD 1011280).", "No moments survive from a start with parallel spins.", "The band gap is indirect, from the zone-boundary point k = (0, 0.5, 1) to Γ. The least direct gap lies at Γ. Here k is in the reciprocal axes of the conventional cell."], "on_the_method": {"known_error": "On compounds with a large volume per atom in our tests, it missed measured formation enthalpies by 0.06 eV per atom and volumes by 1.7% on average. Its competing phases and elements may have used any of our builds. Put on one zero, their energies agreed within 0.13 meV per atom in nine of ten, but about one magnetic run in fifty ended in another state."}}, "run_times": {"relaxation_and_ground_state": ["The learned potential PET-MAD, first guess at the structure, which DFT may not use (13 atoms): 12 s on 4 vCPUs (AMD EPYC).", "r²SCAN+rVV10 single point, 2 runs (13 atoms): 15 s (3×3×3 k-mesh, spin-polarised) and 16 s (100 k-points) on 4 vCPUs (Intel Xeon).", "r²SCAN+rVV10 relaxation (13 atoms, 3×3×3 k-mesh, 5 steps): 25 s on 4 vCPUs (Intel Xeon).", "r²SCAN+rVV10 single point with band energies (13 atoms, 3×3×3 k-mesh, bands at 36 k-points): 9 s on 16 vCPUs (Intel Xeon).", "r²SCAN+rVV10 single point with band energies (13 atoms, 3×3×3 k-mesh, bands at 19 k-points): 10 s on 4 vCPUs (AMD EPYC).", "Together these used 7.6 vCPU-minutes."]}}